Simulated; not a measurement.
{"formula": "AgHgI", "space_group": "Pm", "property": "spin–orbit splittings at the band edges", "method": {"name": "r²SCAN with spin–orbit coupling", "program": "dft", "known_error": "In our tests on 11 semiconductors with no atom heavier than tellurium, r²SCAN's split-off energies were typically 5% under the measured ones (in Carrier and Wei, arXiv:cond-mat/0403409), while its gaps are usually too narrow, and its spin splittings have had only one test against measurement (Sakano et al., arXiv:1205.3005)."}, "notes": ["The bands, and so the gap, were made self-consistent with spin–orbit coupling, with no atom moved.", "Coordinates of k are in the reciprocal axes of the conventional cell.", "The remaining notes are on the crystal's structure and ground state.", "r²SCAN+rVV10 puts Cu's and Ag's filled d levels too high, so such a compound's gap is typically 1 to 2 eV too narrow, and can close.", "With spin–orbit coupling a gap in r²SCAN+rVV10 is usually too narrow, so it needn't be nearer the real one than the gap without."], "caution": "The crystal's structure or ground state is in some doubt; see the notes after the results.", "structure": {"cell": {"a": 6.247, "b": 4.18, "c": 7.252, "beta": 109.03}, "sites": [["Ag", "1a", 0, 0, 0], ["Ag", "1b", -0.3265, 0.5, 0.4244], ["Hg", "1a", 0.4801, 0, 0.616], ["Hg", "1b", 0.1795, 0.5, 0.2976], ["I", "1a", 0.6271, 0, 0.1355], ["I", "1b", 0.0633, 0.5, 0.7517]], "relaxed_in": "r²SCAN+rVV10", "starting_structure": "a calculated one from the Alexandria database"}, "values": {"r²SCAN_gap_without_the_coupling_eV": 0.83, "r²SCAN_gap_with_the_coupling_eV": 0.68, "valence_top_at": "near k = (0.54, 0.04, −0.38)", "conduction_bottom_at": "near k = (0, 0.36, 0.5)", "valence_spin_splitting_meV": 30, "conduction_spin_splitting_meV": 92}, "ground_state": {"method": "r²SCAN+rVV10", "program": "dft", "energy_above_hull_meV_per_atom": 65, "magnetic_order": "none"}, "notes_on_the_results": {"notes": ["Without the coupling, neither edge is a threefold level that lies clear of the other bands, so no split-off energy is given.", "Spins at the valence edge: the band's two branches lie 30 meV apart. The edge lies 0.149 Å⁻¹ from the zone-boundary point k = (0.5, 0, −0.5), where time reversal makes them meet, and 28 meV higher than the band there. The mean of the two branches is higher at the edge too, and without the coupling the edge already lies 0.16 Å⁻¹ from that point. So it has been moved by something besides the splitting, and no linear coefficient describes it. Close to that point the band's branches part by 2αk, with α of 0.27 eV Å along [0 1 0], 0.12 along [0 0 1], and next to nothing at right angles to both, which doesn't count as the edge's.", "Spins at the conduction edge: the band's two branches lie 92 meV apart, with their spins along [1 0 −1]. The edge is a valley away from the k-points at which time reversal makes them meet, so it has no linear coefficient. Of such points the band comes nearest to the edge at the zone-boundary point k = (0, 0.5, 0), 347 meV higher, near which its branches part by 2αk, with α of 1.28 eV Å along [0 1 0], 0.25 along [3 0 −2], and next to nothing at right angles to both.", "The remaining notes are on the crystal's structure and ground state.", "The crystal's relaxation moved far from the starting structure."]}, "run_times": {"this_property": ["r²SCAN single point, 2 runs (6 atoms): 11 s (48 k-points) and 26 s (240 k-points) on 4 vCPUs (Intel Xeon).", "r²SCAN single point with band energies (6 atoms, 120 k-points, bands at 218 k-points): 20 s on 16 vCPUs (Intel Xeon).", "r²SCAN single point with band energies, 2 runs (6 atoms, 120 k-points): 27 s (bands at 51 k-points) and 34 s (bands at 60 k-points) on 4 vCPUs (Intel Xeon).", "r²SCAN+SOC single point with band energies (6 atoms, 96 k-points, with a search for the band edges over many further k-points): 70 s on 16 vCPUs (Intel Xeon).", "Together these used 31 vCPU-minutes."]}}